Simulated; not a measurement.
{"formula": "CaY2In2", "space_group": "P4/mbm", "property": "relaxed structure and formation energy", "method": {"name": "r²SCAN", "program": "dft", "known_error": "On alloys and other crystals with few anions or none in our tests, it missed measured formation enthalpies by 0.05 eV per atom and volumes by 1.5% on average. Its competing phases and elements may have used any of our builds. Put on one zero, their energies agreed within 0.13 meV per atom in nine of ten, but about one magnetic run in fifty ended in another state."}, "notes": ["A learned potential took the relaxation's first steps, and DFT finished it. No distortion of lower symmetry was looked for, except any that an order of spins or orbitals brings, so the crystal may be unstable against one.", "The hull is built from a list of measured and predicted phases of these elements, in the same method. Most of those were relaxed by a learned potential and then loosely by DFT, which in a few left the potential's cell as it was.", "In our tests the cohesive energies of 22 transition metals missed by 0.4 eV per atom on average, and a compound carries its elements' errors in proportion.", "The states at the Fermi level are averaged over about 0.1 eV.", "The formation energy is relative to fcc Ca, hcp Y (ferromagnetic in r²SCAN, unlike the real metal; the moments lower that metal by about 40 meV per Y atom) and tetragonal In.", "Our list of phases has no other structure of this formula, so none was compared.", "r²SCAN can give a metal moments that are too large, or that the real one lacks, and can choose the wrong order."], "caution": "Some of these results are doubtful; see the notes after them.", "values": {"formation_energy_eV_per_atom": -0.526, "energy_above_hull_meV_per_atom": 40, "cohesive_energy_eV_per_atom": 3.55, "band_gap_eV": 0.0, "states_at_fermi_level_per_eV_per_atom": 0.55, "unenhanced_sommerfeld_coefficient_mJ_per_K2_per_mol_of_atoms": 1.29, "density_g_per_cm3": 5.05, "volume_Å3_per_atom": 29.42, "magnetic_order": "ferromagnetic", "kind_of_order_is_decided_in_this_method": false, "net_moment_μB_per_formula_unit": 1.05, "dimensions_of_bonding": 3, "is_polar": false, "nearest_neighbours_Å": {"In–In": 3.0, "Y–In": 3.17, "Ca–In": 3.35}, "neighbours": {"Ca": "4 In at 3.35 Å, 8 Y at 3.75 Å and 2 Ca at 4.09 Å", "Y": "6 In (2 at 3.17 and 4 at 3.28 Å) and 4 Ca at 3.75 Å", "In": "1 In at 3.00 Å, 6 Y (2 at 3.17 and 4 at 3.28 Å) and 2 Ca at 3.35 Å"}, "lowest_mixture_of_other_formulas": [{"formula": "Y3In2", "space_group": "I4/mcm", "share_of_atoms": 0.667, "formation_energy_eV_per_atom": -0.592, "structure_is_by_analogy": true}, {"formula": "Ca2In", "space_group": "Pnma", "share_of_atoms": 0.2, "formation_energy_eV_per_atom": -0.468, "structure_is_from": "the Materials Project"}, {"formula": "CaIn", "space_group": "I4/mmm", "share_of_atoms": 0.133, "formation_energy_eV_per_atom": -0.586, "structure_is_from": "the Materials Project"}], "energy_above_that_mixture_meV_per_atom": 40}, "structure": {"cell": {"a": 8.481, "c": 4.09}, "sites": [["Ca", "2a", 0, 0, 0], ["Y", "4h", 0.1727, 0.6727, 0.5], ["In", "4g", 0.3749, 0.8749, 0]], "relaxed_in": "r²SCAN", "before_relaxation": {"source": "a calculated one from the Alexandria database", "space_group": "P4/mbm", "cell": {"a": 8.518, "c": 4.081}, "sites": [["Ca", "2a", 0, 0, 0], ["Y", "4h", 0.1733, 0.6733, 0.5], ["In", "4g", 0.3742, 0.8742, 0]]}}, "notes_on_the_results": {"notes": ["A rougher run with slight opposed spins ended close enough in energy to parallel spins that those may not be the lowest, so the kind of order isn't decided."]}, "run_times": {"relaxation_and_ground_state": ["The learned potential PET-MAD, first guess at the structure, which DFT may not use (10 atoms): 18 s on 4 vCPUs (AMD EPYC).", "r²SCAN single point, 10 runs (10 atoms): from 8 s (108 k-points, light settings) to 2.9 min (108 k-points, spin-polarised, light settings) on 4 vCPUs (AMD EPYC), summing to 5.7 min.", "r²SCAN single point, 11 runs (spin-polarised): from 10 s (20 atoms, 54 k-points, light settings) to 34 s (40 atoms, 36 k-points, light settings) on 16 vCPUs, summing to 3.1 min.", "r²SCAN relaxation, 8 runs: from 8 s (10 atoms, 160 k-points, 4 steps) to 1.9 min (20 atoms, 81 k-points, spin-polarised, 9 steps) on 16 vCPUs (AMD EPYC), summing to 6.0 min.", "r²SCAN single point with band energies (10 atoms, 288 k-points, bands at 103 k-points, spin-polarised): 23 s on 16 vCPUs (AMD EPYC).", "Together these used 2.9 vCPU-hours."]}}